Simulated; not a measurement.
{"formula": "Sr5Nb4O15", "space_group": "P-3c1", "property": "the electronic and static permittivities, Born charges and optical vibrations at Γ", "method": {"name": "the dielectric response, starting from the crystal as relaxed in r²SCANh", "program": "our DFT code", "run_in": "r²SCANh", "by_quantity": ["birefringence: r²SCANh, of the electrons alone, at long wavelengths; in size", "refractive index: r²SCANh, of the electrons alone, at long wavelengths"], "in_general": "Perturbation theory gives the electronic permittivity and, except in most magnets, the Born charges. Where it can't take the ground state's functional, another stands in. Harmonic vibrations give the ions' part. Against measurements, r²SCAN's electronic permittivity was typically 5% off (HSE06's 2%), at worst 31% high or 66% low, and the top frequency 3%. Across 120 crystals, r²SCAN's static permittivity was typically 4% off below 20, and 21% above. Our DFT code gives the electrons' response and force constants. A repeat uses VASP. Our own scripts take slopes where runs give only forces or Berry phases, impose symmetry and sum rules, find the modes, and apply Gonze and Lee's formulas.", "caveats": ["Our DFT code calculated the response to a field and the vibrations at Γ by perturbation theory in r²SCANh, for the relaxed crystal. The force constants come from a coarser k-mesh than usual, and are corrected by the change that r²SCAN shows between the two. The field's k-mesh was a little too coarse. So the response is corrected by two thirds of the change that r²SCAN shows from that mesh to a converged one, since HSE06's electronic permittivity changed by about that share in our tests.", "Those differ slightly, which adds to the error of any difference between the runs, and can by itself fail a check."]}, "values": {"electronic_permittivity": 4.28, "static_permittivity": 62.4, "refractive_index": 2.068, "birefringence": 0.129, "lowest_optical_vibration_at_Γ_in_cm⁻¹": 41, "highest_vibration_at_Γ_without_the_longitudinal_shift_in_cm⁻¹": 867, "highest_vibration_at_Γ_with_the_longitudinal_shift_in_cm⁻¹": 868}, "structure": {"cell": {"a": 5.657, "c": 22.917}, "sites": [["Sr", "2a", 0, 0, 0.25], ["Sr", "4d", "1/3", "2/3", 0.0296], ["Sr", "4d", "1/3", "2/3", 0.3583], ["Nb", "4c", 0, 0, 0.0907], ["Nb", "4d", "1/3", "2/3", 0.1972], ["O", "6f", 0.458, 0, 0.25], ["O", "12g", 0.103, 0.3318, 0.4443], ["O", "12g", 0.121, 0.3323, 0.654]], "relaxed_in": "r²SCANh", "starting_structure": "a measured one from the Crystallography Open Database"}, "notes_on_the_results": {"notes": ["Our DFT code calculated the response to a field and the vibrations at Γ by perturbation theory in r²SCANh, for the relaxed crystal. The force constants come from a coarser k-mesh than usual, and are corrected by the change that r²SCAN shows between the two. The field's k-mesh was a little too coarse. So the response is corrected by two thirds of the change that r²SCAN shows from that mesh to a converged one, since HSE06's electronic permittivity changed by about that share in our tests. Uncorrected, its mean is 4.25.", "Electronic permittivity ε∞, with the ions held: 4.45 in the plane of a and b and 3.93 along c, with a mean of 4.28. Well below the gap and above the vibrations, the mean gives a refractive index of 2.068, and the birefringence is 0.129, with the lower index for a field along c.", "Born charges in e, as means over directions, with their range over an element's sites: Sr +2.37 to +2.90, Nb +5.92 to +7.23, O −2.92 to −2.37.", "Static permittivity, with the ions free and the cell held: 83.0 in the plane of a and b and 21.3 along c, with a mean of 62.4. Of the 58.2 that the ions add to the mean, 24.7 comes from the vibration at 69 cm⁻¹ (kinetic energy 62% O, 27% Sr and 11% Nb), 9.25 from that at 135 cm⁻¹ (59% Sr and 39% O) and 5.70 from that at 221 cm⁻¹ (53% Nb and 37% O). The lowest vibration that adds 0.1 or more is at 53 cm⁻¹ (46% Sr, 30% O and 24% Nb), and adds 5.16. The polar vibrations' mean frequency, weighted by what each adds and taken over inverse squares, is 83 cm⁻¹.", "Optical vibrations at Γ, without the longitudinal shift, run from 41 to 867 cm⁻¹, and number 141. The lowest one's kinetic energy is 34% Nb, 34% O and 32% Sr, and the highest one's 98% O. With the field that a long polar wave brings, the highest frequency in any direction is 868 cm⁻¹."]}, "run_times": {"this_calculation": ["Our DFT code, r²SCANh DFPT Γ-point phonons with their ground state (48 atoms, 9 k-points): 71 min on 32 vCPUs (Intel Xeon).", "Our DFT code, r²SCAN DFPT Γ-point phonons with their ground state, 2 runs (48 atoms): 98 s (16 k-points) and 1.7 min (9 k-points) on 16 vCPUs (AMD EPYC).", "Our DFT code, r²SCANh single point (48 atoms, 9 k-points): 22 s on 16 vCPUs (AMD EPYC).", "Our DFT code, r²SCANh DFPT permittivity and Born charges with their ground state (48 atoms, 9 k-points): 4.0 min on 32 vCPUs (AMD EPYC).", "Our DFT code, r²SCAN DFPT permittivity and Born charges with their ground state (48 atoms, 9 k-points): 1.9 min on 16 vCPUs (AMD EPYC).", "Our DFT code, r²SCAN DFPT permittivity and Born charges with their ground state (48 atoms, 16 k-points, further k-points of its own for the field's response): 44 s on 16 vCPUs (AMD EPYC).", "Together these used 42 vCPU-hours."]}}